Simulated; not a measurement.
{"title": "H₂O breaking the Si–N back bond of (*N)(*O)₂Si(NH₂), on amorphous Si₂N₂O with 1.7 NH₂, 3.4 OH and 3.4 NH per nm², at site 2", "sort": "cleavage of a back bond", "process": "chemical etching, by neutral molecules or atoms in a vacuum, with no ions, light or solvent", "equation": "(*N)(*O)₂Si(NH₂) + H₂O(g) → (*O)₂Si(NH₂)(OH) + *NH", "notation": "A star marks an atom that is bound to the rest of the solid, a dot a dangling bond, and (g) one molecule or atom in the gas.", "surface": "amorphous Si₂N₂O with 1.7 NH₂, 3.4 OH and 3.4 NH per nm². The values are those of this slab's site 2 alone, and a glass's other sites can differ widely, even with the same formula.", "molecules": ["H₂O, water"], "series": [{"series": "A molecule breaks one of a surface atom's bonds (the proton's relay: none; the surface: amorphous Si₂N₂O with 1.7 NH₂, 3.4 OH and 3.4 NH per nm²; the site: 2; the bond: to *N (a back bond); the atom's end groups: (NH₂); the atom's bonds to the solid: 3)", "what_changes": "the etchant", "here": "H₂O"}, {"series": "A molecule breaks one of a surface atom's bonds (the etchant: H₂O; the proton's relay: none; the surface: amorphous Si₂N₂O with 1.7 NH₂, 3.4 OH and 3.4 NH per nm²; the site: 2; the atom's end groups: (NH₂); the atom's bonds to the solid: 3; the kind of bond: one to the solid)", "what_changes": "the bond", "here": "to *N (a back bond)"}, {"series": "A molecule breaks one of a surface atom's bonds (the etchant: H₂O; the proton's relay: none; the surface: amorphous Si₂N₂O with 1.7 NH₂, 3.4 OH and 3.4 NH per nm²; the site: 2; the bond: to *N (a back bond); the atom's bonds to the solid: 3)", "what_changes": "the atom's end groups", "here": "(NH₂)"}, {"series": "A molecule breaks one of a surface atom's bonds (the etchant: H₂O; the proton's relay: none; the atom's end groups: (NH₂); the atom's bonds to the solid: 3; the kind of bond: one to the solid)", "what_changes": "the surface and its site, and where an atom has unlike bonds the one that breaks", "here": "amorphous Si₂N₂O with 1.7 NH₂, 3.4 OH and 3.4 NH per nm²; site 2; (*N)(*O)₂Si(NH₂); bond to *N (a back bond)"}], "method": {"slab": "The slab was cut from a glass that learned NEP potentials quenched from the melt, and that r²SCAN+rVV10 relaxed to zero stress. Its lower part is held, and the cut bonds there are capped with H. The learned PET-MAD-S 1.6 annealed both the glass and the slab's top, and r²SCAN+rVV10 then chose among several forms. For this record DFT relaxed all but the 43 held atoms of the slab's 115 (Si₃₅N₃₈H₂₄O₁₈), in a periodic cell of 10.92 by 10.79 Å at 90° (1.18 nm²) that is 27.5 Å high. The cell's sides and the held atoms' places were set beforehand, with our DFT code, another plane-wave PAW code.", "dft": "Plane-wave PAW DFT in VASP 6.6.1, with a cutoff of 500 eV, the Γ point alone, Gaussian smearing of 0.01 eV and a dipole correction. Each gas is one molecule in a box, at the same cutoff. The PAW datasets are VASP's H_GW, N_GW_new, O_GW_new and Si, whose projectors are applied in real space on slabs. Structures were converged on r²SCAN+rVV10's own forces, to 0.03 eV/Å unless a doubt says otherwise, by our optimiser, in which a learned potential only chooses the next point. Each energy is then a single point from a fresh start, with its total moment held at a whole number. Where a closed shell on a slab had orbitals that polarise easily, or a narrow gap, a start with opposed moments was tried too, and a triplet if that won, if the gap was narrow or, in r²SCAN+rVV10, if one atom had filled and empty levels close together. A molecule with a small gap was tried at other total moments. Other methods began from r²SCAN+rVV10's moments, and on a slab kept an open shell's total. The lowest state is given, and that search can miss a lower one. The values in HSE06-D3(BJ), rev-vdW-DF2 and RPBE are such single points on r²SCAN+rVV10's structures, and not those methods' own minima or saddles. RPBE has no dispersion term, so can put a state that dispersion binds, as it does a large adsorbed molecule, far too high. Short launches in RPBE start each run, seed its spins, and print the charges of r²SCAN+rVV10's orbitals, which they then hold still. Their energies and forces, of which VASP can warn, aren't used. HSE06's exact exchange is on VASP's coarser grid (PRECFOCK = Fast), which by an estimate puts about 1% of such cases off by 0.02 to 0.05 eV, or over 10% of a small value.", "search": "Paths were searched with the potential PET-MAD (PET-MAD-S 1.6, learned from r²SCAN without spin), with D3(BJ) added. From 1 choice of reacting atoms it relaxed 201 poses with the bonds half made, tried to climb from 9 of them to saddles, and drove the bonds from 16 other starts, and found 25 paths, repeats included. 5 of the lowest paths were then tried in DFT. The record gives one that runs downhill from the gas if there is one, and otherwise the lowest, preferring those without side reactions. Each saddle has a negative curvature in DFT, and was followed down on both sides. A lower path, or another reaction altogether, may exist. Any barrier between the gas and the path's start wasn't searched for in DFT. Beside those counts, a second search from 25 new starts, with another learned potential, offered DFT one further path. The lowest product was also sought by a second search, from new starts. DFT also relaxed an adsorbed form that an earlier search had met on this surface, for this step or another. That gave the adsorbed complex.", "zero_point_terms": "They are harmonic, from the vibrations of 12 atoms at and around the reacting bonds, with all the others held. DFT's are from central differences of 0.03 Å, which soften the turning of an X–H, so that a free H₂'s or HF's reads up to about 200i cm⁻¹. "}, "known_errors": ["Where 17 saddles from the same search were set against experiments, mostly for small molecules on silicon and metals, r²SCAN+rVV10's energy from the gas was off by 0.38 eV on average (70% of their mean size), and too low in 16. Against seven measured activation energies of eliminations from silanes, halodisilanes and germanes in the gas, r²SCAN+rVV10 with zero-point terms was off by 0.18 eV on average (8%), and missed our mark on the changes between like reactions (0.28 eV off, or about 100% of their mean size). On those molecules ωB97M-V (7%) and CCSD(T) (5%) met our marks. The highest step of one atom's removal didn't predict the measured activation energies of eight whole etches of Si and SiO₂, and missed our mark. Three of those, all by halogens or their atoms, had a stage for which no path to a stable product was found, and the other five were off by 0.8 eV on average (about 80%). These checks, and any counts of repeated searches, are from calculations in our DFT code, another code. The quickest 26 of 28 steps that were searched afresh in both codes had the same sort of outcome, though in one a search found only a part of the path. Their r²SCAN+rVV10 barriers and other energies differed by a mean 0.018 eV (under 2%), and by at most 0.05 eV but for two reaction energies (0.13 and 0.28 eV), whose searches probably found different products. The other 2 weren't compared.", "In a random 44 steps with a whole barrier, a harder search from another seed moved that by a mean 0.04 eV (3%), and lowered no highest saddle by over 0.05 eV, but in two it found only a barrier 0.3 or 0.5 eV (5 or 48%) higher. Of eight with a partial or stray path, it lowered one by 1.05 eV (75% of those barriers' mean). Of 11 with no barrier, it gave a saddle in one. ", "Energies are electronic ones, extrapolated to no smearing, with no zero-point, thermal or entropy terms and no spin–orbit coupling. They hold for this slab and coverage, and the slab's size wasn't varied for this case."], "doubts": ["This is one patch of 1.2 nm² of one glass, whose sites differ from each other and from other patches'. Its top has tetrahedra that share an edge, which may be unusually reactive.", "Some of these results are doubtful; see the notes after them."], "reacting_bonds": {"mechanism_searched": "The reacting Si atom gains OH, and the N atom from which it parts gains H.", "site_and_mechanism": "directly", "bonds_to_form": ["Si84–O116", "N77–H117"], "bonds_to_break": ["O116–H117", "Si84–N77"]}, "outcome": "Two saddles were found on the path.", "values": [{"quantity": "barrier", "definition": "The energy of saddle 1 less that of the adsorbed complex. It's the path's largest rise from a minimum to a later saddle. The path itself starts 0.43 eV above the latter, and no barrier between those two was calculated.", "eV": {"r²SCAN+rVV10": 1.6, "HSE06-D3(BJ)": 1.7, "rev-vdW-DF2": 1.52, "RPBE": 1.49}, "agreement": "The slab's 3 methods with dispersion span 0.18 eV, or 11% of r²SCAN+rVV10's value.", "zero_point_term_to_add_eV": {"r²SCAN+rVV10": -0.1}}, {"quantity": "saddle's energy from the gas", "definition": "The energy of saddle 1 less that of the reactants apart. It's negative where the saddle lies below the gas's level.", "eV": {"r²SCAN+rVV10": 0.68, "HSE06-D3(BJ)": 0.83, "rev-vdW-DF2": 0.68, "RPBE": 1.2}, "agreement": "The slab's 3 methods with dispersion agree on the sign, and span 0.15 eV, or 22% of r²SCAN+rVV10's value. RPBE, without dispersion, has the same sign as r²SCAN+rVV10.", "zero_point_term_to_add_eV": {"r²SCAN+rVV10": 0.02}}, {"quantity": "reverse barrier", "definition": "The energy of saddle 1 less that of the path's end. It's the largest such rise on the way back from the path's end.", "eV": {"r²SCAN+rVV10": 0.71, "HSE06-D3(BJ)": 0.77, "rev-vdW-DF2": 0.61, "RPBE": 0.66}, "agreement": "The slab's 3 methods with dispersion span 0.16 eV, or 23% of r²SCAN+rVV10's value.", "zero_point_term_to_add_eV": {"r²SCAN+rVV10": -0.13}}, {"quantity": "adsorption energy", "definition": "The energy of the adsorbed complex less that of the reactants apart. It's negative where the gas binds, before it reacts. Only places near the reacting sites were searched.", "eV": {"r²SCAN+rVV10": -0.92, "HSE06-D3(BJ)": -0.87, "rev-vdW-DF2": -0.85, "RPBE": -0.3}, "agreement": "The slab's 3 methods with dispersion agree on the sign, and span 0.07 eV, or 8% of r²SCAN+rVV10's value. RPBE, without dispersion, has the same sign as r²SCAN+rVV10.", "zero_point_term_to_add_eV": {"r²SCAN+rVV10": 0.12}}, {"quantity": "reaction energy", "definition": "The energy of the path's end less that of the reactants apart. It's negative where the step releases energy. The product is the minimum in which this path ends, and may not be the lowest.", "eV": {"r²SCAN+rVV10": -0.03, "HSE06-D3(BJ)": 0.06, "rev-vdW-DF2": 0.06, "RPBE": 0.53}, "agreement": "The slab's 3 methods with dispersion lie on both sides of zero, and span 0.09 eV.", "zero_point_term_to_add_eV": {"r²SCAN+rVV10": 0.14}}, {"quantity": "reaction energy to the lowest product found", "definition": "The same equation's energy, to the lowest product found, which was built from another form of it by exchanging two groups on the reacting atom, and relaxed by DFT. No path to that product was calculated. This case's series take this value. Its route or site: directly. In it N77 is bonded to H117, Si64 and Si72; Si84 is bonded to O74, O116, O78 and N113; O116 is bonded to H118 and Si84; H117 is bonded to N77.", "eV": {"r²SCAN+rVV10": -0.49, "HSE06-D3(BJ)": -0.39, "rev-vdW-DF2": -0.31, "RPBE": 0.38}, "agreement": "The slab's 3 methods with dispersion agree on the sign, and span 0.18 eV, or 37% of r²SCAN+rVV10's value. RPBE, without dispersion, has the opposite sign to r²SCAN+rVV10."}], "rate_constants": {"about": "log₁₀ of rates in s⁻¹ over one saddle at one site, by harmonic transition-state theory. Each takes its method's energies, and r²SCAN+rVV10's quantum vibrations of the atoms that the zero-point terms cover, with those under 50 cm⁻¹ raised to that. The spread is that of the methods with dispersion. It isn't the whole error, since tunnelling, other paths, anharmonic motion and the other atoms' entropy are left out. None is given where a barrier is too low for the theory, or from a molecule that the method binds by under 3kT. They haven't been checked against measurements, and aren't rates of growth or etching.", "tables": [{"of": "From the gas over saddle 1. It's for a free site and an ideal gas at 1 Torr, and holds while adsorbed molecules mostly desorb again. None is given where they would mostly fill the site.", "rates": [{"celsius": 250, "log10_per_second": {"r²SCAN+rVV10": -4.8, "HSE06-D3(BJ)": -6.2, "rev-vdW-DF2": -4.7, "RPBE": -9.8}, "spread_in_decades": 1.5}, {"celsius": 600, "log10_per_second": {"r²SCAN+rVV10": -2.1, "HSE06-D3(BJ)": -3.0, "rev-vdW-DF2": -2.1, "RPBE": -5.1}, "spread_in_decades": 0.9}]}, {"of": "From the adsorbed complex over saddle 1. The molecule can desorb instead, so this doesn't rank gases by how readily they react.", "rates": [{"celsius": 25, "log10_per_second": {"r²SCAN+rVV10": -12.9, "HSE06-D3(BJ)": -14.6, "rev-vdW-DF2": -11.6, "RPBE": -11.1}, "spread_in_decades": 3.0}, {"celsius": 250, "log10_per_second": {"r²SCAN+rVV10": -2.0, "HSE06-D3(BJ)": -3.0, "rev-vdW-DF2": -1.3, "RPBE": -1.0}, "spread_in_decades": 1.7}, {"celsius": 600, "log10_per_second": {"r²SCAN+rVV10": 3.8, "HSE06-D3(BJ)": 3.2, "rev-vdW-DF2": 4.2, "RPBE": null}, "spread_in_decades": 1.0}]}, {"of": "Backwards from the path's end over saddle 1.", "rates": [{"celsius": 25, "log10_per_second": {"r²SCAN+rVV10": 2.8, "HSE06-D3(BJ)": 1.9, "rev-vdW-DF2": 4.5, "RPBE": 3.6}, "spread_in_decades": 2.6}, {"celsius": 250, "log10_per_second": {"r²SCAN+rVV10": 7.2, "HSE06-D3(BJ)": 6.7, "rev-vdW-DF2": 8.1, "RPBE": 7.7}, "spread_in_decades": 1.4}, {"celsius": 600, "log10_per_second": {"r²SCAN+rVV10": 9.6, "HSE06-D3(BJ)": 9.2, "rev-vdW-DF2": 10.1, "RPBE": 9.8}, "spread_in_decades": 0.9}]}]}, "notes": ["Where two minima follow each other on the path, the saddle between them wasn't located. They can differ in conformation or in bonding."], "states": {"about": "All of these are r²SCAN+rVV10's, unless a key names another method. An atom's number is its place in the cell, and a bonded neighbour is any atom within about 1.3 times the sum of the covalent radii, which at a saddle can be a mere contact. Energies count from the surface before the step, with any arriving gas far away. An imaginary wavenumber is from DFT's curvature along a direction that the optimiser's model gave, so its size is roughly a lower limit. Stiff vibrations are the harmonic ones above 1300 cm⁻¹, of the atoms around the reacting bonds alone. A slab's gap and edges are those of the whole thin slab at its k-points, surface states and underside included, so they aren't the material's own. Where a molecule has no bound empty level, its LUMO is a state of its box. The dipole is the whole cell's, and is positive where its positive end is on top. Bader's charges are from VASP's smooth valence density, in basins that critic2 found, and in tests lay up to 0.23 e from those of our DFT code (about 6% of Si's, and 10% of H's). ", "in_order": [{"state": "the surface before the step", "is": "a minimum", "lengths_Å": {"Si84–N77": 1.72}, "stiff_vibrations_per_cm": [1572, 3529, 3615], "bonded_neighbours_Å": {"N77": "Si84 1.72, Si64 1.74, Si72 1.78", "Si84": "O74 1.63, O78 1.64, N113 1.71, N77 1.72"}, "bader_charges_e": {"N77": -2.31, "Si84": 3.18}, "gap_eV": {"r²SCAN+rVV10": 4.44, "HSE06-D3(BJ)": 5.19}, "band_edges_from_the_vacuum_eV": {"r²SCAN+rVV10": {"highest_filled": -5.58, "lowest_empty": -1.15}, "HSE06-D3(BJ)": {"highest_filled": -6.25, "lowest_empty": -1.06}}, "dipole_e_Å": -0.11}, {"state": "the arriving gas", "is": "a molecule of H₂O", "lengths_Å": {"O116–H117": 0.96}, "stiff_vibrations_per_cm": [1629, 3778, 3882], "bonded_neighbours_Å": {"O116": "H117 0.96, H118 0.96", "H117": "O116 0.96"}, "bader_charges_e": {"O116": -1.25, "H117": 0.62}, "homo_lumo_gap_eV": {"r²SCAN+rVV10": 7.19, "HSE06-D3(BJ)": 7.95}}, {"state": "the adsorbed complex", "is": "a minimum off the path, the lowest that was found with the gas whole, which may lie at another site", "energy_eV": -0.92, "lengths_Å": {"O116–H117": 0.98, "O116–H110": 1.61, "H118–O104": 1.78}, "stiff_vibrations_per_cm": [1564, 1701, 3498, 3520, 3548, 3638], "bonded_neighbours_Å": {"O104": "H105 0.97, Si75 1.65", "H110": "O109 1.00", "O116": "H117 0.98, H118 0.98", "H117": "O116 0.98", "H118": "O116 0.98"}, "bader_charges_e": {"O104": -1.49, "H110": 0.7, "O116": -1.35, "H117": 0.67, "H118": 0.69, "sum over the atoms from the gas": 0.01}, "gap_eV": {"r²SCAN+rVV10": 4.51, "HSE06-D3(BJ)": 5.29}, "dipole_e_Å": -0.27}, {"state": "the path's start", "is": "a minimum", "energy_eV": -0.48, "lengths_Å": {"Si84–O116": 3.46, "N77–H117": 3.35, "O116–H117": 0.97, "Si84–N77": 1.71}}, {"state": "saddle 1", "is": "a saddle", "energy_eV": 0.68, "lengths_Å": {"Si84–O116": 2.23, "N77–H117": 1.2, "O116–H117": 1.33, "Si84–N77": 1.83}, "angles_deg": {"H117–O116–Si84": 63, "N77–Si84–O116": 72, "O116–H117–N77": 144, "Si84–N77–H117": 81}, "imaginary_wavenumber_per_cm": 904, "stiff_vibrations_per_cm": [1432, 1557, 1804, 3543, 3657, 3762], "bonded_neighbours_Å": {"N77": "H117 1.20, Si64 1.78, Si72 1.82, Si84 1.83", "Si84": "O78 1.65, O74 1.65, O116 2.23, N113 1.70, N77 1.83", "O116": "H118 0.97, Si84 2.23", "H117": "N77 1.20"}, "bader_charges_e": {"N77": -2.19, "Si84": 3.17, "O116": -1.31, "H117": 0.55, "sum over the atoms from the gas": -0.15}, "gap_eV": {"r²SCAN+rVV10": 4.44, "HSE06-D3(BJ)": 5.24}, "dipole_e_Å": -0.29}, {"state": "intermediate 1", "is": "a minimum", "energy_eV": -0.04, "lengths_Å": {"Si84–O116": 1.79, "N77–H117": 1.03, "O116–H117": 2.13, "Si84–N77": 1.91}}, {"state": "intermediate 2", "is": "a minimum", "energy_eV": -0.02, "lengths_Å": {"Si84–O116": 1.7, "N77–H117": 1.02, "O116–H117": 2.0, "Si84–N77": 2.19}}, {"state": "saddle 2", "is": "a saddle", "energy_eV": 0.0, "lengths_Å": {"Si84–O116": 1.68, "N77–H117": 1.01, "O116–H117": 1.98, "Si84–N77": 2.48}, "angles_deg": {"H117–O116–Si84": 91, "N77–Si84–O116": 72, "O116–H117–N77": 111, "Si84–N77–H117": 86}, "stiff_vibrations_per_cm": [1572, 3450, 3504, 3544, 3834], "bonded_neighbours_Å": {"N77": "H117 1.01, Si64 1.73, Si72 1.78", "Si84": "O74 1.63, O78 1.64, O116 1.68, N113 1.77", "O116": "H118 0.96, Si84 1.68", "H117": "N77 1.01"}, "bader_charges_e": {"N77": -2.02, "Si84": 3.2, "O116": -1.45, "H117": 0.5, "sum over the atoms from the gas": -0.32}, "gap_eV": {"r²SCAN+rVV10": 4.25, "HSE06-D3(BJ)": 4.88}, "dipole_e_Å": 0.13}, {"state": "the path's end", "is": "a minimum", "energy_eV": -0.03, "lengths_Å": {"Si84–O116": 1.67, "N77–H117": 1.01, "O116–H117": 1.81, "Si84–N77": 2.84}, "stiff_vibrations_per_cm": [1575, 3455, 3560, 3578, 3812], "bonded_neighbours_Å": {"N77": "H117 1.01, Si64 1.69, Si72 1.73", "Si84": "O74 1.61, O78 1.63, O116 1.67, N113 1.73", "O116": "H118 0.96, Si84 1.67", "H117": "N77 1.01"}, "bader_charges_e": {"N77": -2.06, "Si84": 3.21, "O116": -1.46, "H117": 0.52, "sum over the atoms from the gas": -0.29}, "gap_eV": {"r²SCAN+rVV10": 4.15, "HSE06-D3(BJ)": 4.8}, "dipole_e_Å": 0.18}]}, "structures": {"about": "Positions in Å of the reacting groups and the atoms that hold them, with the vacuum along +z. The minima and saddles are r²SCAN+rVV10's. The slab is periodic in its plane, so two bonded atoms may be printed a cell apart.", "the path's start": "Si64 3.70 3.37 13.63; Si72 3.26 1.12 14.42; O74 6.64 0.96 14.69; N77 4.42 2.38 14.84; O78 6.81 3.67 14.75; Si84 6.06 2.33 15.34; N113 6.43 2.24 17.01; O116 5.14 5.31 16.85; H117 5.06 5.49 15.91; H118 6.10 5.39 17.02", "saddle 1": "Si64 3.70 3.35 13.67; Si72 3.23 1.08 14.47; O74 6.64 1.07 14.57; N77 4.39 2.37 14.99; O78 6.89 3.68 14.90; Si84 6.14 2.34 15.51; N113 6.67 1.73 17.00; O116 5.05 3.75 16.84; H117 4.33 3.08 15.96; H118 5.20 4.64 16.49", "saddle 2": "Si64 3.65 3.38 13.59; Si72 3.22 1.11 14.33; O74 6.58 1.02 14.75; N77 4.32 2.40 14.85; O78 6.99 3.72 15.18; Si84 6.60 2.26 15.80; N113 7.96 1.64 16.76; O116 5.53 2.59 17.06; H117 4.03 2.70 15.77; H118 5.74 2.10 17.86", "the path's end": "Si64 3.62 3.38 13.54; Si72 3.22 1.11 14.30; O74 6.63 1.05 14.77; N77 4.27 2.41 14.76; O78 7.24 3.67 15.32; Si84 6.87 2.19 15.88; N113 8.08 1.43 16.86; O116 5.70 2.58 17.01; H117 4.43 2.65 15.72; H118 5.47 1.86 17.61"}, "notes_on_the_results": {"doubts": ["The path's start lies 0.43 eV above the adsorbed complex. No path up to it was converged, so a higher saddle may lie there."]}, "run_times": ["search for the lowest product with the learned potential PET-MAD and D3(BJ) (118 atoms): 461 s on 16 vCPUs (Intel Xeon).", "search for the step's paths with the learned potential PET-MAD and D3(BJ) (118 atoms): 3,275 s on 16 vCPUs (Intel Xeon).", "starts for a second search with the learned potential PET-MAD and D3(BJ) (118 atoms): 467 s on 8 vCPUs (AMD EPYC).", "searches for saddles and their ends with a learned potential, and not DFT (118 atoms): 36 s on one shared H100.", "single points on a second search's paths with the learned potential PET-MAD and D3(BJ) (118 atoms): 67 s on 4 vCPUs (AMD EPYC).", "r²SCAN+rVV10 relaxation in VASP, with the learned potential PET-MAD choosing the steps, 11 runs (115 to 118 atoms): 247 to 760 s each on 32 vCPUs (AMD EPYC, Intel Xeon).", "r²SCAN+rVV10 single point in VASP, after a rough start in RPBE, 17 runs (115 to 118 atoms): 180 to 360 s each on 32 vCPUs (AMD EPYC, Intel Xeon).", "r²SCAN+rVV10 relaxation of a molecule in VASP, with the learned potential PET-MAD choosing the steps (3 atoms): 79 s on 8 vCPUs (AMD EPYC).", "r²SCAN+rVV10 single point of a molecule in VASP, after a rough start in RPBE (3 atoms): 91 s on 8 vCPUs (AMD EPYC).", "r²SCAN+rVV10 search for saddles and their ends in VASP, with the learned potential PET-MAD choosing the steps (118 atoms): 6,375 s on 32 vCPUs (AMD EPYC).", "first guesses at the step's saddles with the learned potential PET-MAD and D3(BJ) (118 atoms): 462 s on 16 vCPUs (AMD EPYC).", "relaxations with a learned potential, and not DFT (118 atoms): 46 s on one shared H100.", "checks of the proposed structures with the learned potential PET-MAD and D3(BJ) (118 atoms): 45 s on 8 vCPUs (AMD EPYC).", "rev-vdW-DF2 single point in VASP, after a rough start in RPBE, 6 runs (115 to 118 atoms): 141 to 439 s each on 16 vCPUs (AMD EPYC, Intel Xeon).", "RPBE single point in VASP, after a rough start in RPBE, 6 runs (115 to 118 atoms): 113 to 186 s each on 16 vCPUs (AMD EPYC, Intel Xeon).", "HSE06-D3(BJ) single point in VASP, after a rough start in RPBE, 6 runs (115 to 118 atoms): 247 to 397 s each on 32 vCPUs (AMD EPYC, Intel Xeon).", "rev-vdW-DF2 single point of a molecule in VASP, after a rough start in RPBE (3 atoms): 38 s on 8 vCPUs (Intel Xeon).", "RPBE single point of a molecule in VASP, after a rough start in RPBE (3 atoms): 19 s on 8 vCPUs (Intel Xeon).", "HSE06-D3(BJ) single point of a molecule in VASP, after a rough start in RPBE (3 atoms): 25 s on 8 vCPUs (Intel Xeon).", "r²SCAN+rVV10 force constants by finite differences in VASP, 5 runs (115 to 118 atoms): 3,551 to 4,969 s each on 32 vCPUs (AMD EPYC, Intel Xeon).", "r²SCAN+rVV10 force constants by finite differences in VASP (3 atoms): 425 s on 8 vCPUs (Intel Xeon)."]}